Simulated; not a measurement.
{"formula": "Rb2TlMoCl6", "space_group": "P2_1/m", "property": "electric field gradients and quadrupole couplings", "method": {"name": "r²SCAN+U+rVV10 (U = 2.7 eV on Mo)", "program": "dft", "known_error": "In our tests on 74 crystals, none a known magnet or with a U, 83 quadrupole couplings lay typically 10% from the measured ones, but small ones can be far off, and in four salts with nearly degenerate d orbitals Fe's Mössbauer splittings were mostly 1.6 to 3 times too large."}, "notes": ["The gradients are for atoms at rest. Vzz is the tensor's principal value of largest size. A coupling is the size of eQVzz/h, for the isotope's tabulated quadrupole moment Q (Stone, IAEA, INDC(NDS)-0833, 2021). A site's number counts its element's sites in the structure's order.", "Spin–orbit coupling is left out, which can move the gradients at and beside Tl. In our tests it moved some heavy elements' by next to nothing, and Bi's in Bi₂Se₃ by over half.", "We haven't compared a gradient at Tl with measurement, so the known error doesn't cover it.", "The gradients are those of the magnetic state, whose order, uneven filling of the orbitals or slight distortion can give a site a gradient or an asymmetry that the structure's symmetry forbids. Where it makes a site's atoms differ, the largest is given. An NQR line leaves out the hyperfine field of that order, which would split it.", "The remaining notes are on the crystal's structure and ground state.", "r²SCAN+U+rVV10 can choose the wrong magnetic order, or give one to a crystal that really has none."], "caution": "Some of these results are doubtful; see the notes after them.", "values": {"sites": {"Rb1": {"Vzz_1e21_V_per_m2": 1.59, "asymmetry": 0.22, "isotope": "87Rb", "quadrupole_coupling_size_MHz": 5.14, "highest_NQR_line_MHz": 2.59}, "Rb2": {"Vzz_1e21_V_per_m2": -2.7, "asymmetry": 0.68, "isotope": "87Rb", "quadrupole_coupling_size_MHz": 8.71, "highest_NQR_line_MHz": 4.68}, "Tl": {"Vzz_1e21_V_per_m2": -5.65, "asymmetry": 0.54}, "Mo": {"Vzz_1e21_V_per_m2": 0.3, "asymmetry": 0.98, "isotope": "95Mo", "quadrupole_coupling_size_MHz": 0.158, "highest_NQR_line_MHz": 0.042}, "Cl1": {"Vzz_1e21_V_per_m2": 10.6, "asymmetry": 0.13, "Vzz_axis": "towards a neighbouring Mo", "isotope": "35Cl", "quadrupole_coupling_size_MHz": 21.0, "highest_NQR_line_MHz": 10.5}, "Cl2": {"Vzz_1e21_V_per_m2": 11.5, "asymmetry": 0.05, "Vzz_axis": "along c (towards a neighbouring Mo)", "isotope": "35Cl", "quadrupole_coupling_size_MHz": 22.7, "highest_NQR_line_MHz": 11.4}, "Cl3": {"Vzz_1e21_V_per_m2": 11.1, "asymmetry": 0.01, "Vzz_axis": "towards a neighbouring Mo", "isotope": "35Cl", "quadrupole_coupling_size_MHz": 21.8, "highest_NQR_line_MHz": 10.9}, "Cl4": {"Vzz_1e21_V_per_m2": 10.9, "asymmetry": 0.06, "Vzz_axis": "towards a neighbouring Mo", "isotope": "35Cl", "quadrupole_coupling_size_MHz": 21.5, "highest_NQR_line_MHz": 10.8}}}, "structure": {"cell": {"a": 8.014, "b": 7.188, "c": 10.774, "beta": 101.26}, "sites": [["Rb", "2e", 0.1792, 0.25, 0.0551], ["Rb", "2e", 0.2358, 0.25, 0.5144], ["Tl", "2e", 0.6749, 0.25, 0.219], ["Mo", "2e", 0.7938, 0.25, 0.7208], ["Cl", "2e", 0.765, 0.25, 0.9448], ["Cl", "2e", 0.824, 0.25, 0.4963], ["Cl", "4f", 0.0219, 0.0126, 0.7674], ["Cl", "4f", 0.4244, 0.5055, 0.3215]], "relaxed_in": "r²SCAN+U+rVV10 (U = 2.7 eV on Mo)", "starting_structure": "a calculated one from the Alexandria database"}, "ground_state": {"method": "r²SCAN+U+rVV10", "program": "dft", "energy_above_hull_meV_per_atom": 15, "magnetic_order": "antiferromagnetic"}, "notes_on_the_results": {"notes": ["By Löwdin's projections, Cl2's p orbital along the axis of Vzz holds 1.70 electrons, and the two across it 1.93 each on average; Cl3's p orbital along the axis of Vzz holds 1.70 electrons, and the two across it 1.93 each on average; Cl4's p orbital along the axis of Vzz holds 1.70 electrons, and the two across it 1.92 each on average. These counts move charge from anions to cations, so they compare only between sites with like neighbours, and to about 0.03 electron. In our tests such counts followed large changes of a gradient, but not always those of about 10%.", "Where the asymmetry is near 1, Vzz's sign and axis say little.", "The remaining notes are on the crystal's structure and ground state.", "The crystal's relaxation began in space group Pmmn with 20 atoms in the primitive cell, and didn't keep that symmetry.", "The gap in r²SCAN+U+rVV10 may be too narrow, but a U on Mo or W can also open a gap in a crystal that is really a metal."]}, "run_times": {"this_property": ["r²SCAN+U+rVV10 single point with electric field gradients (40 atoms, 40 k-points, spin-polarised): 3.6 min on 16 vCPUs (Intel Xeon).", "r²SCAN+U+rVV10 single point (40 atoms, 40 k-points, spin-polarised): 6.2 min on 16 vCPUs (Intel Xeon).", "Together these used 2.6 vCPU-hours."]}}